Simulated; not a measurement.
{"formula": "RuIn3", "space_group": "P4_2/mnm", "property": "point defect", "of": {"defect": "interstitial H"}, "method": {"name": "r²SCAN supercell at one k-point, searched from several starting structures in PBEsol, corrected for its size, and set against HSE06's band edges", "program": "VASP 6.6.1, with our DFT code for the band edges and the permittivity, and pydefect 0.10.1 for the correction", "known_error": "This sort of defect wasn't checked systematically, but donors' levels deeper than 0.1 eV were 0.4 eV from measured ones on average, and anion vacancies' 0.6 eV; formation energies were 0.5 eV off for Schottky and Frenkel pairs, nearly all in halides, and a like calculation of neutral oxygen vacancies was 0.8 eV off."}, "notes": ["Charges from +1 to −1 were calculated, in a supercell of 48 atoms whose images lie 9.9 Å apart. There, at one mean-value k-point, away from Γ, VASP relaxed ten defect structures with PBEsol, and then, with r²SCAN, the best at each charge that the defect held. A relaxation stops, often at its first step in the second functional, once it is predicted to gain under 4 meV more in the first or 8 meV in the second, and that gain is counted. One that runs out of steps may have up to 50 meV left. The size correction (after Kumagai and Oba) uses a static permittivity of 35 to 39 by axis.", "This method has missed carriers that trap themselves on low-spin Co in its oxides, so it may miss one on Ru here, and a level near a band edge may in truth be deeper.", "H₂ is taken as no richer than at 1000 K and 1 bar, and all else is at 0 K.", "The remaining notes are on the crystal's structure and ground state.", "In an intermetallic compound, boride, carbide or silicide of a transition metal, the gap in r²SCAN can be too wide as well as too narrow."], "values": {"host_band_gap_eV": 0.56, "stable_charges": [1, 0], "transition_levels": [{"charges": "+1/0", "above_valence_band_eV": 0.55, "below_conduction_band_eV": 0.02, "kind": "probably a shallow donor"}], "formation_energy_with_fermi_level_at_valence_band_top_eV": {"+1": 0.57, "0": 1.12, "-1": 1.83}, "formation_energy_with_fermi_level_in_mid_gap_eV": 0.86, "growth_for_these_energies": {"favours_the_defect": "most", "chemical_potentials_from_elements_at_0_K_eV": {"H": -0.71}, "in_equilibrium_with": ["H₂ gas at 1000 K and 1 bar"]}, "unpaired_electrons": {"+1": 0, "0": 1}}, "structure": {"cell": {"a": 7.023, "c": 7.298}, "sites": [["Ru", "4f", 0.1561, 0.1561, 0], ["In", "4c", 0, 0.5, 0], ["In", "8j", 0.3449, 0.3449, 0.2636]], "relaxed_in": "r²SCAN", "starting_structure": "a calculated one from the Materials Project"}, "ground_state": {"method": "r²SCAN", "program": "our DFT code", "energy_above_hull_meV_per_atom": 0, "magnetic_order": "none"}, "notes_on_the_results": {"notes": ["Aligned by the mean electrostatic potential, HSE06's valence-band top lies 0.14 eV below r²SCAN's, and its conduction-band bottom 0.03 eV above r²SCAN's, whose gap is 0.40 eV with the supercell's settings. Unless it is said below, a deep level stays put while those edges move, so its depth changes by that edge's shift.", "No negative state was found to be stable in the gap (though the crossing (0/−1) lies only 0.14 eV inside the conduction band). At a charge of 0 the electron has a wide orbital made of the band's own states, so that electron's energy is counted from the conduction-band bottom, and moves with it from r²SCAN to HSE06.", "At a charge of +1, it has 1 Ru at 1.67 Å. At a charge of 0, with one unpaired electron and 42% of the atoms' spin on two Ru, it has 1 Ru at 1.67 Å.", "At a charge of −1 it or the atoms near it can rearrange, but the best such structure that was found misses being stable by 0.14 eV where it comes nearest: it has 4 In at 2.20 to 2.57 Å.", "The level (+1/0) is probably shallow, since nearly all of its depth is the correction for the cell's size. Only its likeliest places were calculated, so a lower one may have been missed. Only the nearest neighbours are listed, so longer bonds may be left out."]}, "run_times": {"this_property": ["Our DFT code, r²SCAN single point (16 atoms, 36 k-points): 10 s on 4 vCPUs (AMD EPYC).", "Our DFT code, HSE06 single point with band energies (16 atoms, 54 k-points, bands at 7 k-points): 4.2 min on 16 vCPUs (AMD EPYC).", "Our DFT code, r²SCAN single point with band energies (16 atoms, 54 k-points, bands at 4 k-points): 9 s on 4 vCPUs (AMD EPYC).", "Our DFT code, r²SCAN DFPT Γ-point phonons, permittivity and Born charges with their ground state (16 atoms, 108 k-points, 108-point k-mesh for the density and further k-points of its own for the field's response): 2.0 min on 16 vCPUs (AMD EPYC).", "pydefect, finite-size charge corrections, 10 runs: 2 to 3 s each on 4 vCPUs (AMD EPYC), summing to 23 s.", "Its runs, timed or not, include those on the perfect crystal, and any on an element, but not those behind its hull of competing phases."]}}